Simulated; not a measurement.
{"material": "amorphous SiO₂/largely crystalline HfO₂ with an oxide layer of 50% Mg and 50% Y", "family": "dipole layers between amorphous silica and largely crystalline hafnia", "design": {"dopant": "Mg", "codopant": "Y", "share": 50}, "added_cations_1e14_per_cm2": {"Mg": 3.63, "Y": 3.63}, "method": "Learned potentials made this structure. NEP89 quenched the two films, and PET-MAD relaxed them, and then, with every mass set to 25 u, melted the middle of the stack at 5000 K, held it at 3200 K for 4.5 ps, cooled it to 1400 K in 9 ps and then to 100 K, and relaxed it. r²SCAN at 500 eV (PAW, Γ point, dipole correction) then relaxed it for up to 12 steps, towards 0.12 eV/Å. Atoms tagged 0 stayed where the potentials put them, and those tagged 2 moved as one body. The undoped stacks' and crystalline oxides' values were calculated beforehand in the DFT code, with the same PAW files. A threshold shift is the vacuum step of a blank, which is the same stack with a layer of HfO₂, less this stack's.", "check_against_measurements": "This method missed its check: for six elements, differences between mean shifts were 0.32 V off, where 0.25 was allowed and predicting no change gives 0.44. That supports a large change's direction, and not its size. The other quantities are unchecked. Measured with Y alone, in other stacks: −0.14 V for 0.1 nm of its oxide, and −0.22 V for 0.7 nm (Zheng et al., IEEE Transactions on Electron Devices, 2022).", "limits": "There is no silicon channel, gate metal or fixed charge, and the layer was put at the interface by hand. The potentials have no explicit long-range electrostatics. PET-MAD's energies favour large dipoles more than r²SCAN's do, so it probably exaggerates differences between layers. The slab's free faces can set its gap. The melt's height is fixed by an assumed volume for each oxide, which the added thickness mostly repeats.", "note": "This is one small glass. Its step scatters from glass to glass by 0.6 to 1.2 V, depending on the layer, so only the mean of many is a prediction. A state's shares are as the DFT code divides it among the atoms, and another division would give other shares.", "zero_of_the_shifts": "The blank only adds HfO₂ to HfO₂, which should shift nothing, yet its vacuum step lies 0.26 ± 0.05 V from that of the stack with no layer, for an unknown cause. So the zero of these shifts is unsure by about that much, and those from the blank were mostly more negative than the measured ones.", "threshold_shift_of_all_cells_V": {"mean": -0.422, "standard_error": 0.072, "cells": 128, "mean_from_the_stack_with_no_layer": -0.158}, "r2SCAN": {"vacuum_step_hafnia_less_silica_eV": -0.749, "slab_gap_eV": 4.285, "highest_filled_state_shares": {"O": 0.95, "Si": 0.03, "Hf": 0.01, "Mg": 0.0, "Y": 0.01}, "lowest_empty_state_shares": {"O": 0.4, "Si": 0.0, "Hf": 0.6, "Mg": 0.0, "Y": 0.0}, "threshold_shift_V": -0.869, "largest_force_left_eV_per_angstrom": 0.084, "dopants": {"Mg": {"effective_coordination_number": 4.57, "oxygen_bond_angstrom": 2.018, "share_of_its_oxygens_on_Si": 0.27, "share_of_its_oxygens_on_Hf": 0.67}, "Y": {"effective_coordination_number": 4.86, "oxygen_bond_angstrom": 2.259, "share_of_its_oxygens_on_Si": 0.67, "share_of_its_oxygens_on_Hf": 0.39}}, "Si_O_Si_bridges": 42, "oxygens_on_one_Si": 12, "O_O_bonds": 0}, "structure_from_the_learned_potentials": {"cell_angstrom": [10.5, 10.5, 29.0], "elements": "O O O O O O Si Si O Si Si O Si Si O O O Si O O O O O Si O Si O O O O O O Si O O Si Si Si O Si O O O O Si O O O Si O O Si Si Si O Si O O O Si O Si O O O Si O O O Si O O O Hf O Hf O O Hf O O O O O Hf Hf O O O O O O Hf O Hf O O O O Hf O O O O O O Hf Hf Hf Hf O O Hf O O O Hf Hf O O O Hf O O O Hf Hf Hf O Hf O O O Hf Hf O O Hf O O O O O Hf Mg O O Mg O Mg O Y O Y O O Y O O O Mg Y", "tags": "010010110101110000001111100001100101110110010101000011100010001111111111211221122212122212112112111122211112121122222122212122222121121112112111111111111111111111", "positions_angstrom": [[6.141, 8.973, 7.615], [0.49, 4.229, 13.184], [9.391, 1.949, 9.375], [10.166, 5.298, 6.569], [0.928, 7.869, 10.241], [6.963, 2.756, 8.727], [8.318, 3.201, 9.55], [10.394, 0.152, 12.639], [1.742, 6.793, 5.797], [5.077, 8.61, 10.435], [8.683, 5.002, 7.175], [9.238, 0.435, 11.497], [9.866, 4.244, 14.37], [4.202, 9.58, 13.344], [5.403, 3.307, 6.77], [3.148, 7.397, 7.974], [1.824, 9.548, 8.298], [3.17, 6.574, 6.569], [3.683, 3.306, 8.747], [4.172, 9.455, 9.364], [6.991, 5.9, 10.552], [8.756, 3.184, 13.731], [9.026, 7.451, 11.324], [3.37, 3.564, 10.389], [4.581, 7.008, 10.604], [0.199, 6.823, 6.319], [8.494, 9.266, 6.891], [4.538, 7.1, 5.84], [6.724, 8.22, 5.32], [3.334, 2.169, 11.2], [1.177, 2.339, 17.717], [7.877, 6.436, 6.954], [0.592, 8.653, 8.885], [2.028, 4.395, 10.891], [10.077, 9.801, 9.368], [9.061, 0.424, 9.867], [0.101, 7.724, 11.633], [6.83, 9.011, 14.975], [7.638, 0.006, 9.129], [7.421, 7.3, 11.317], [6.809, 7.794, 19.866], [3.407, 5.007, 6.82], [8.854, 4.558, 8.748], [0.877, 6.504, 12.304], [5.357, 8.448, 6.258], [9.101, 5.618, 14.743], [4.016, 9.436, 6.6], [2.668, 2.69, 13.79], [8.147, 7.855, 6.109], [7.968, 3.675, 6.489], [6.979, 1.038, 6.782], [7.304, 10.127, 7.602], [2.726, 1.597, 12.61], [5.448, 5.643, 10.201], [6.601, 1.995, 13.326], [4.506, 4.257, 7.736], [0.11, 7.644, 7.721], [5.345, 5.358, 8.65], [5.232, 8.962, 14.451], [3.329, 9.028, 8.048], [9.567, 7.525, 5.341], [6.842, 2.643, 7.117], [7.944, 3.287, 11.138], [10.07, 0.603, 14.137], [4.78, 9.179, 11.892], [7.42, 3.247, 12.71], [4.67, 4.431, 10.936], [3.862, 0.616, 13.258], [6.704, 7.215, 12.741], [1.629, 5.058, 12.378], [0.211, 9.015, 12.637], [1.343, 0.832, 12.237], [10.33, 3.538, 23.678], [3.436, 9.203, 18.122], [3.042, 8.149, 16.479], [10.328, 10.228, 22.153], [5.079, 9.11, 21.866], [6.891, 5.246, 19.903], [5.148, 6.568, 19.532], [5.078, 6.388, 21.667], [5.079, 3.858, 21.857], [6.827, 3.538, 23.676], [3.331, 2.442, 19.287], [8.578, 9.113, 21.86], [4.945, 1.335, 19.611], [6.829, 4.976, 22.147], [10.331, 6.344, 23.618], [10.326, 1.094, 23.63], [6.495, 2.555, 19.201], [1.578, 9.108, 21.861], [10.263, 5.187, 19.98], [3.393, 5.236, 20.037], [1.578, 7.636, 23.25], [3.279, 10.47, 20.048], [1.849, 2.409, 15.731], [8.58, 3.863, 21.864], [5.27, 7.988, 17.927], [3.199, 7.683, 19.408], [8.65, 2.827, 17.981], [6.824, 9.348, 18.3], [5.086, 1.137, 21.669], [8.579, 6.39, 21.664], [3.326, 8.784, 23.68], [6.866, 0.073, 19.994], [2.188, 0.523, 15.629], [1.559, 10.088, 18.133], [6.947, 4.035, 17.883], [1.579, 2.389, 23.255], [8.519, 6.611, 19.535], [5.078, 7.637, 23.253], [3.443, 3.392, 16.308], [8.638, 0.092, 18.059], [10.331, 4.974, 22.147], [3.329, 6.341, 23.622], [1.583, 6.385, 21.664], [10.327, 8.785, 23.677], [3.329, 10.222, 22.152], [10.172, 9.225, 18.212], [6.828, 6.344, 23.621], [6.829, 8.786, 23.679], [8.58, 1.143, 21.669], [1.564, 1.249, 19.468], [1.581, 3.856, 21.86], [8.414, 8.027, 18.018], [3.33, 3.535, 23.677], [3.33, 4.974, 22.147], [8.578, 7.64, 23.249], [5.08, 2.39, 23.251], [3.331, 1.093, 23.622], [8.594, 1.447, 19.53], [1.575, 1.136, 21.672], [1.559, 5.119, 18.042], [5.119, 5.297, 17.895], [6.829, 10.228, 22.154], [10.377, 3.88, 18.249], [10.284, 0.016, 20.002], [0.011, 7.667, 19.437], [8.579, 2.39, 23.256], [6.874, 10.01, 16.272], [10.385, 2.535, 19.812], [6.833, 1.096, 23.629], [7.697, 9.782, 13.895], [4.997, 0.036, 18.097], [1.624, 6.366, 19.588], [3.353, 4.117, 18.188], [8.652, 5.402, 17.8], [0.049, 3.58, 15.704], [4.67, 6.851, 16.448], [10.419, 8.36, 16.402], [8.965, 6.954, 16.314], [6.689, 8.446, 10.37], [1.516, 9.109, 15.152], [6.525, 3.331, 16.111], [4.9, 3.648, 14.624], [2.972, 8.546, 13.535], [6.536, 4.518, 13.122], [8.007, 1.155, 14.862], [7.239, 7.533, 15.493], [3.003, 5.272, 13.165], [5.116, 5.847, 14.875], [7.16, 6.003, 14.245], [4.428, 6.82, 13.099]]}, "structure_after_r2SCAN": {"cell_angstrom": [10.5, 10.5, 29.0], "elements": "O O O O O O Si Si O Si Si O Si Si O O O Si O O O O O Si O Si O O O O O O Si O O Si Si Si O Si O O O O Si O O O Si O O Si Si Si O Si O O O Si O Si O O O Si O O O Si O O O Hf O Hf O O Hf O O O O O Hf Hf O O O O O O Hf O Hf O O O O Hf O O O O O O Hf Hf Hf Hf O O Hf O O O Hf Hf O O O Hf O O O Hf Hf Hf O Hf O O O Hf Hf O O Hf O O O O O Hf Mg O O Mg O Mg O Y O Y O O Y O O O Mg Y", "tags": "010010110101110000001111100001100101110110010101000011100010001111111111211221122212122212112112111122211112121122222122212122222121121112112111111111111111111111", "positions_angstrom": [[6.141, 8.973, 7.615], [0.393, 4.152, 13.019], [9.391, 1.949, 9.375], [10.166, 5.298, 6.569], [0.942, 7.868, 10.237], [6.963, 2.756, 8.727], [8.321, 3.196, 9.537], [10.333, 0.121, 12.61], [1.742, 6.793, 5.797], [5.114, 8.59, 10.385], [8.683, 5.002, 7.175], [9.18, 0.414, 11.484], [9.813, 4.149, 14.242], [4.181, 9.543, 13.221], [5.403, 3.307, 6.77], [3.148, 7.397, 7.974], [1.824, 9.548, 8.298], [3.17, 6.574, 6.569], [3.683, 3.306, 8.747], [4.172, 9.455, 9.364], [6.993, 5.841, 10.523], [8.69, 3.082, 13.666], [9.026, 7.41, 11.245], [3.331, 3.558, 10.36], [4.586, 6.996, 10.571], [0.199, 6.823, 6.319], [8.494, 9.266, 6.891], [4.538, 7.1, 5.84], [6.724, 8.22, 5.32], [3.267, 2.128, 11.096], [1.105, 2.17, 17.505], [7.877, 6.436, 6.954], [0.592, 8.653, 8.885], [1.993, 4.398, 10.829], [10.077, 9.801, 9.368], [9.056, 0.423, 9.86], [0.081, 7.693, 11.604], [6.792, 8.93, 14.795], [7.638, 0.006, 9.129], [7.422, 7.258, 11.251], [6.726, 7.624, 19.638], [3.407, 5.007, 6.82], [8.854, 4.558, 8.748], [0.833, 6.477, 12.298], [5.357, 8.448, 6.258], [9.051, 5.527, 14.585], [4.016, 9.436, 6.6], [2.559, 2.634, 13.632], [8.147, 7.855, 6.109], [7.968, 3.675, 6.489], [6.979, 1.038, 6.782], [7.304, 10.127, 7.602], [2.66, 1.52, 12.485], [5.442, 5.612, 10.203], [6.519, 1.93, 13.235], [4.506, 4.257, 7.736], [0.11, 7.644, 7.721], [5.345, 5.358, 8.65], [5.177, 8.885, 14.337], [3.329, 9.028, 8.048], [9.567, 7.525, 5.341], [6.842, 2.643, 7.117], [7.936, 3.256, 11.106], [10.042, 0.595, 14.108], [4.886, 9.21, 11.819], [7.366, 3.17, 12.644], [4.622, 4.426, 10.936], [3.821, 0.578, 13.131], [6.68, 7.187, 12.659], [1.568, 5.017, 12.324], [0.144, 8.976, 12.629], [1.278, 0.751, 12.126], [10.246, 3.369, 23.43], [3.357, 9.066, 17.883], [2.951, 7.982, 16.252], [10.244, 10.06, 21.904], [4.995, 8.941, 21.617], [6.816, 5.079, 19.661], [5.06, 6.417, 19.304], [4.994, 6.219, 21.418], [4.995, 3.69, 21.608], [6.743, 3.37, 23.427], [3.248, 2.282, 19.08], [8.494, 8.945, 21.612], [4.861, 1.176, 19.371], [6.745, 4.808, 21.898], [10.247, 6.176, 23.37], [10.242, 0.926, 23.381], [6.428, 2.394, 18.987], [1.494, 8.94, 21.613], [10.18, 5.02, 19.732], [3.309, 5.075, 19.793], [1.494, 7.467, 23.001], [3.21, 10.297, 19.798], [1.79, 2.239, 15.559], [8.496, 3.694, 21.615], [5.183, 7.849, 17.711], [3.107, 7.52, 19.148], [8.574, 2.67, 17.73], [6.743, 9.193, 18.075], [5.002, 0.968, 21.42], [8.495, 6.222, 21.415], [3.242, 8.616, 23.432], [6.789, -0.094, 19.751], [2.194, 0.366, 15.424], [1.479, 9.936, 17.902], [6.884, 3.886, 17.695], [1.495, 2.22, 23.006], [8.447, 6.458, 19.306], [4.994, 7.469, 23.004], [3.389, 3.207, 16.135], [8.585, -0.038, 17.813], [10.247, 4.806, 21.898], [3.245, 6.173, 23.373], [1.499, 6.217, 21.415], [10.243, 8.617, 23.428], [3.245, 10.054, 21.903], [10.098, 9.08, 18.001], [6.744, 6.176, 23.372], [6.745, 8.618, 23.43], [8.496, 0.974, 21.42], [1.482, 1.087, 19.24], [1.497, 3.687, 21.611], [8.349, 7.896, 17.819], [3.246, 3.367, 23.428], [3.246, 4.806, 21.898], [8.494, 7.472, 23.0], [4.996, 2.222, 23.002], [3.247, 0.925, 23.373], [8.518, 1.293, 19.29], [1.491, 0.967, 21.423], [1.482, 4.963, 17.798], [5.04, 5.141, 17.679], [6.745, 10.06, 21.905], [10.301, 3.727, 18.006], [10.2, -0.15, 19.769], [-0.062, 7.505, 19.204], [8.495, 2.222, 23.007], [6.802, 9.922, 16.099], [10.301, 2.373, 19.574], [6.749, 0.927, 23.38], [7.661, 9.752, 13.751], [4.912, -0.104, 17.851], [1.542, 6.208, 19.346], [3.278, 3.962, 17.989], [8.568, 5.26, 17.567], [0.019, 3.497, 15.561], [4.53, 6.682, 16.292], [10.364, 8.228, 16.193], [8.929, 6.844, 16.123], [6.716, 8.38, 10.261], [1.451, 8.966, 14.944], [6.458, 3.154, 15.93], [4.839, 3.534, 14.469], [2.948, 8.5, 13.313], [6.495, 4.453, 13.018], [7.912, 1.1, 14.821], [7.224, 7.469, 15.326], [2.921, 5.22, 13.146], [5.092, 5.743, 14.739], [7.112, 5.927, 14.12], [4.372, 6.753, 13.011]]}, "run_times": ["melt and quench of 2 cells with the learned potential PET-MAD, 64 runs (162 atoms): 3,751 to 5,517 s each on 4 vCPUs (AMD EPYC).", "r²SCAN relaxation, 128 runs (162 atoms): 134 to 1,151 s each on 16 vCPUs (AMD EPYC, Intel Xeon).", "HSE06 single point, 4 runs (162 atoms): 426 to 586 s each on 16 vCPUs (AMD EPYC)."]}